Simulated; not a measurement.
{"formula": "C3H10CuO8", "space_group": "P-1", "property": "relaxed structure and formation energy", "method": {"name": "r²SCAN+rVV10", "program": "dft", "known_error": "On molecular and organic crystals with hydrogen in our tests, none with a Hubbard U, it put 14 formation energies 0.1 eV per atom below their measured enthalpies, and made volumes 5% too small, on average. Its competing phases and elements may have used any of our builds. Put on one zero, their energies agreed within 0.13 meV per atom in nine of ten, but about one magnetic run in fifty ended in another state."}, "notes": ["The hull is built from a list of measured and predicted phases of these elements, in the same method. Most of those were relaxed by a learned potential and then loosely by DFT, which in a few left the potential's cell as it was.", "In our tests the cohesive energies of 22 transition metals missed by 0.4 eV per atom on average, and a compound carries its elements' errors in proportion.", "The formation energy leaves out zero-point energy, which matters with so much hydrogen.", "The cohesive energy is relative to free atoms, and not to free molecules.", "An organic compound can lie far above the hull and still keep, since its bonds change only over high barriers.", "The groups are judged by their atoms' distances, and leave out bonds to metals.", "A label such as Cu1 counts that element's sites, in the structure's order.", "The formation energy is relative to fcc Cu, H₂ molecules, graphite and O₂ molecules.", "Our list of phases has no other structure of this formula, so none was compared.", "r²SCAN binds monovalent Cu in oxides too weakly against divalent Cu and the metal, by about 0.1 eV for each Cu atom in our test against measurement. So it makes Cu₂O unstable against CuO and Cu, though the real one is stable.", "Without a U, the gap in r²SCAN+rVV10 of a compound with moments on an open d shell can be several times too narrow.", "r²SCAN+rVV10 can choose the wrong magnetic order, or give one to a crystal that really has none."], "caution": "Some of these results are doubtful; see the notes after them.", "values": {"formation_energy_eV_per_atom": -0.959, "energy_above_hull_meV_per_atom": 52, "cohesive_energy_eV_per_atom": 4.3, "band_gap_eV": 1.39, "gap_is_direct": true, "least_direct_gap_eV": 1.39, "density_g_per_cm3": 2.18, "volume_Å3_per_atom": 8.25, "magnetic_order": "ferromagnetic", "kind_of_order_is_decided_in_this_method": false, "net_moment_μB_per_formula_unit": 1.0, "covalent_groups_of_non_metals_per_formula_unit": {"C3H2O4": 1, "H2O": 4}, "dimensions_of_bonding": 0, "is_polar": false, "nearest_neighbours_Å": {"H–O": 0.98, "H–C": 1.09, "C–O": 1.25, "Cu–O": 1.93}, "neighbours": {"Cu1 and Cu2": "6 O (4 at 1.93 to 1.99 and 2 at 2.41 to 2.43 Å) [CuO₆ octahedron, uneven bonds, angles 86 to 94°]", "H1 and H4": "1 C at 1.09 to 1.10 Å", "H2, H3, H6, H9 and H10": "1 O at 0.99 to 1.00 Å, facing 1 O at 1.65 to 1.75 Å (O–H···O 168 to 177°)", "H5, H7 and H8": "1 O at 0.98 Å, facing 1 O at 1.77 to 1.81 Å (O–H···O 151 to 171°)", "C1 and C3": "2 O at 1.25 to 1.28 Å (121 to 122° apart) and 1 C at 1.51 Å", "C2": "2 H at 1.09 and 1.10 Å (106° apart) and 2 C at 1.51 Å (C–C–C 120°)", "O1 and O3": "2 H at 0.99 to 1.00 Å (106 to 107° apart) and 1 Cu at 1.95 to 1.99 Å", "O2 and O4": "1 C at 1.28 Å and 1 Cu at 1.93 to 1.95 Å (C–O–Cu 126 to 127°)", "O5 and O8": "1 C at 1.25 Å", "O6 and O7": "2 H at 0.98 to 0.99 Å (105 to 107° apart) and 1 Cu at 2.41 to 2.43 Å"}, "lowest_mixture_of_other_formulas": [{"formula": "H2O", "space_group": "R-3", "share_of_atoms": 0.682, "formation_energy_eV_per_atom": -1.067, "structure_is_from": "the Materials Project"}, {"formula": "CO2", "space_group": "Pa-3", "share_of_atoms": 0.204, "formation_energy_eV_per_atom": -1.384, "structure_is_from": "the Materials Project"}, {"formula": "C", "share_of_atoms": 0.068}, {"formula": "Cu", "share_of_atoms": 0.045}], "energy_above_that_mixture_meV_per_atom": 52}, "measured": ["Measured at an unlisted temperature: a = 5.241 Å, b = 7.584 Å, c = 10.219 Å, α = 106.53°, β = 99.52° and γ = 93.85° (Rodríguez-Martín et al., CrystEngComm, 2002; COD 7216598). The relaxed volume is 4.8% smaller. In the measured cell, the relaxed fractional coordinates put every atom but H within 0.09 Å of its measured place, and every H within 0.24 Å. A measured place of H is often rough, above all where it was found with X-rays, which hardly see H and put it too near the atom that it is bonded to.", "Measured: volume 8.66 Å³/atom (293 K, diffraction)."], "structure": {"cell": {"a": 5.136, "b": 7.531, "c": 9.948, "alpha": 106.36, "beta": 98.28, "gamma": 94.01}, "sites": [["Cu", "1a", 0, 0, 0], ["Cu", "1b", 0, 0, 0.5], ["H", "2i", 0.1557, 0.5445, 0.291], ["H", "2i", 0.2276, 0.9867, 0.7328], ["H", "2i", 0.2445, 0.9663, 0.2901], ["H", "2i", 0.265, 0.4593, 0.1288], ["H", "2i", 0.2627, 0.2781, 0.8765], ["H", "2i", 0.3159, 0.8088, 0.6267], ["H", "2i", 0.3098, 0.3592, 0.688], ["H", "2i", 0.3646, 0.33, 0.5324], ["H", "2i", 0.3887, 0.841, 0.3761], ["H", "2i", 0.4707, 0.1691, 0.9395], ["C", "2i", 0.1353, 0.6308, 0.8769], ["C", "2i", 0.1457, 0.42, 0.2016], ["C", "2i", 0.2887, 0.2759, 0.2512], ["O", "2i", 0.1691, 0.8884, 0.6399], ["O", "2i", 0.2108, 0.7941, 0.9612], ["O", "2i", 0.2191, 0.8915, 0.3551], ["O", "2i", 0.248, 0.1045, 0.1778], ["O", "2i", 0.2874, 0.5068, 0.8608], ["O", "2i", 0.2906, 0.1542, 0.8848], ["O", "2i", 0.3342, 0.2645, 0.6016], ["O", "2i", 0.4549, 0.3319, 0.3635]], "relaxed_in": "r²SCAN+rVV10", "before_relaxation": {"source": "a measured one from the Crystallography Open Database", "space_group": "P-1", "cell": {"a": 5.241, "b": 7.584, "c": 10.219, "alpha": 106.53, "beta": 99.52, "gamma": 93.85}, "sites": [["Cu", "1a", 0, 0, 0], ["Cu", "1b", 0, 0, 0.5], ["H", "2i", 0.161, 0.519, 0.277], ["H", "2i", 0.22, 0.977, 0.717], ["H", "2i", 0.247, 0.951, 0.301], ["H", "2i", 0.25, 0.459, 0.142], ["H", "2i", 0.267, 0.253, 0.884], ["H", "2i", 0.303, 0.824, 0.636], ["H", "2i", 0.306, 0.356, 0.678], ["H", "2i", 0.348, 0.343, 0.538], ["H", "2i", 0.358, 0.852, 0.373], ["H", "2i", 0.427, 0.16, 0.929], ["C", "2i", 0.1295, 0.633, 0.877], ["C", "2i", 0.1489, 0.4161, 0.202], ["C", "2i", 0.2867, 0.2714, 0.2512], ["O", "2i", 0.1773, 0.8967, 0.6394], ["O", "2i", 0.2025, 0.794, 0.963], ["O", "2i", 0.2232, 0.8969, 0.3625], ["O", "2i", 0.2394, 0.1008, 0.1788], ["O", "2i", 0.2768, 0.5101, 0.8592], ["O", "2i", 0.293, 0.1559, 0.8887], ["O", "2i", 0.3193, 0.2687, 0.5997], ["O", "2i", 0.4518, 0.3257, 0.3611]]}}, "notes_on_the_results": {"notes": ["DFT reaches this structure both by itself and after a learned potential has taken the relaxation's first steps. No distortion of lower symmetry was looked for, except any that an order of spins or orbitals brings, so the crystal may be unstable against one.", "The lowest orders that were compared lie within 1 meV per magnetic atom of each other, so in this method the crystal would order only below about 10 K, if at all, unless other pairs of spins couple more strongly.", "The strongest bonds, judged by their lengths, form separate CuH₈C₆O₁₀ and CuO₆H₁₂ groups, and the shortest contact between those is H–O at 1.65 Å. Between atoms other than H it is O–O at 2.63 Å.", "The relaxed crystal is itself among the listed phases, and the Materials Project or the COD lists a sample in its space group.", "The magnetic order is undecided, since the lowest states are too close to rank with confidence.", "The band gap is direct, at the zone-boundary point k = (0, 0, 0.5). Both edges of the gap belong to the minority spin. The conduction bands are as low at the zone-boundary point k = (0, 0.5, −0.5), to within 0.01 eV. Here k is in the reciprocal axes of the conventional cell."]}, "run_times": {"relaxation_and_ground_state": ["The learned potential PET-MAD, first guess at the structure, which DFT may not use (44 atoms): 28 s on 4 vCPUs (AMD EPYC).", "r²SCAN+rVV10 single point, 21 runs: from 6 s (44 atoms, 20 k-points, light settings) to 15 s (88 atoms, 12 k-points, spin-polarised, light settings) on 16 vCPUs (AMD EPYC), summing to 3.8 min.", "r²SCAN+rVV10 relaxation, 7 runs (spin-polarised): from 28 s (44 atoms, 30 k-points, 8 steps) to 1.8 min (88 atoms, 64 k-points, 2 steps) on 16 vCPUs (AMD EPYC), summing to 5.6 min.", "r²SCAN+rVV10 single point with band energies, 2 runs (44 atoms, 128 k-points, spin-polarised): 38 s (bands at 29 k-points) and 49 s (bands at 112 k-points) on 16 vCPUs (AMD EPYC).", "Together these used 2.9 vCPU-hours."]}}